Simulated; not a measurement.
{"formula": "CsBiBe2Br8", "space_group": "R-3", "property": "band gap", "method": {"name": "HSE06, without phonons or spin–orbit coupling, but for the values that name the coupling", "program": "dft", "known_error": "In our tests on 56 compounds of Tl, Pb or Bi, HSE06 without spin–orbit coupling missed the measured gap by 0.5 eV on average, and was usually too wide."}, "notes": ["HSE06's band edges were sought on its k-mesh, at points where the ground state's bands lie at or near their edges, and where its own levels pointed to a narrower gap. So a place that symmetry doesn't fix is usually taken from those bands, and is only rough.", "The change that spin–orbit coupling makes to the gap is from HSE06 made self-consistent with it.", "In our tests on 16 gaps under 4 eV, HSE06 with the coupling was 0.2 eV narrower than measured on average, and it can be 1 eV narrower in an ionic crystal.", "Coordinates of k are in the reciprocal axes of the conventional cell."], "caution": "The crystal's structure or ground state is in some doubt; see the notes after the results.", "structure": {"cell": {"a": 6.581, "c": 28.92}, "sites": [["Cs", "3a", 0, 0, 0], ["Bi", "3b", 0, 0, 0.5], ["Be", "6c", 0, 0, 0.2513], ["Br", "6c", 0, 0, 0.3237], ["Br", "18f", 0.0179, 0.3267, 0.7752]], "relaxed_in": "r²SCAN+rVV10", "starting_structure": "a calculated one from the Alexandria database"}, "values": {"band_gap_eV": 3.72, "gap_type": "indirect", "valence_top_at": "near k = (0.24, 0.31, 0.7)", "conduction_bottom_at": "zone-boundary point k = (0.5, 0, 0.5)", "least_direct_gap_eV": 3.8, "least_direct_gap_at": "zone-boundary point k = (0, 0.5, 1)", "band_gap_with_spin_orbit_eV": 2.52, "gap_type_with_spin_orbit": "direct, or nearly so", "least_direct_gap_with_spin_orbit_eV": 2.52}, "ground_state": {"method": "r²SCAN+rVV10", "program": "dft", "energy_above_hull_meV_per_atom": 26, "band_gap_eV": 3.13, "band_gap_with_spin_orbit_eV": 1.98, "magnetic_order": "none"}, "notes_on_the_results": {"notes": ["The remaining notes are on the crystal's structure and ground state.", "The crystal's relaxation moved far from the starting structure."]}, "run_times": {"this_property": ["HSE06 single point with band energies, 2 runs (12 atoms): 16 s (25 k-points, bands at 5 k-points) and 21 s (16 k-points, bands at 3 k-points) on 16 vCPUs (Intel Xeon).", "HSE06+SOC single point with band energies (12 atoms, 16 k-points, bands at 3 k-points): 2.4 min on 16 vCPUs (Intel Xeon).", "Together these used 49 vCPU-minutes."]}}